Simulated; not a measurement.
{"formula": "Zr2Ni3AgAl2", "space_group": "P3m1", "property": "plasma frequency and Fermi velocity", "method": {"name": "r²SCAN", "program": "The DFT code and BoltzTraP2 26.3.1", "known_error": "In our tests on 28 metals, its plasma frequencies missed the measured ones by 13% in the median and were mostly too high, most of all in the magnets Fe and FeSn, at 1.7 and 2.6 times the measured."}, "notes": ["BoltzTraP2 interpolated the bands from 512 irreducible k-points. The sums over the Fermi surface are at 300 K, without spin–orbit coupling. The plasma frequency is Drude's, unscreened. All electrons are taken to have one mean free path λ, which isn't calculated. Correlations that make electrons heavier are left out."], "structure": {"cell": {"a": 4.163, "c": 8.25}, "sites": [["Zr", "1a", 0, 0, 0], ["Zr", "1b", "1/3", "2/3", 0.4668], ["Ni", "1a", 0, 0, 0.3116], ["Ni", "1a", 0, 0, 0.6418], ["Ni", "1b", "1/3", "2/3", 0.1481], ["Ag", "1b", "1/3", "2/3", 0.8159], ["Al", "1c", "2/3", "1/3", 0.2345], ["Al", "1c", "2/3", "1/3", 0.689]], "relaxed_in": "r²SCAN", "starting_structure": "a calculated one from the Open Quantum Materials Database"}, "values": {"plasma_frequency_eV": 3.26, "rms_fermi_velocity_1e5_m_per_s": 4.5, "resistivity_times_mean_free_path_1e-16_ohm_m2": 21.9, "lowest_plasma_frequency_eV": 1.59, "highest_plasma_frequency_eV": 3.83, "resistivity_times_mean_free_path_along_best_axis_1e-16_ohm_m2": 16.2, "resistivity_times_mean_free_path_along_worst_axis_1e-16_ohm_m2": 74.5}, "ground_state": {"method": "r²SCAN", "program": "dft", "energy_above_hull_meV_per_atom": 72, "magnetic_order": "none"}, "notes_on_the_results": {"notes": ["The plasma frequency is 3.83 eV in the ab plane and 1.59 along c, with a root mean square of 3.26. On their own k-mesh, these sums have 0.31 states per eV and atom at the Fermi level.", "The resistivity times λ is 16.2 × 10⁻¹⁶ Ω m² in the ab plane and 74.5 along c, with a harmonic mean of 21.9."]}, "run_times": {"this_property": ["r²SCAN single point with band energies (8 atoms, 450 k-points, bands at 84 k-points): 20 s on 4 vCPUs (Intel Xeon).", "r²SCAN single point with band energies, 4 runs (8 atoms, 450 k-points): from 11 s (bands at 198 k-points) to 22 s (bands at 512 k-points) on 16 vCPUs (AMD EPYC), summing to 63 s.", "BoltzTraP2, band interpolation and Boltzmann transport, 3 runs (8 atoms, 6 bands): from 4 s (84 irreducible k-points) to 6 s (512 irreducible k-points) on 4 vCPUs (Intel Xeon), summing to 15 s.", "Together these used 19 vCPU-minutes."]}}